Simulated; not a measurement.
{"formula": "Ba3CeTh2As6", "space_group": "C2/m", "property": "Bader charges", "method": {"name": "r²SCAN+rVV10, with Bader's analysis of the density", "program": "our DFT code", "known_error": "In our tests on over 100 crystals, our DFT code's and VASP's mean charges of an element differed by 0.01 e in the median, and by about 0.3 e at most, in perchlorates, where our DFT code's match a calculation with all the electrons."}, "notes": ["A Bader charge is not an oxidation state: in a salt it's usually smaller, and in an alloy it also counts how the atoms share the space.", "Our own script averages the atoms' charges, and gives any maximum of the density on a bond between two like atoms of a non-metal or metalloid to those atoms.", "The values leave out spin–orbit coupling.", "The remaining notes are on the crystal's structure and ground state.", "r²SCAN leaves the 4f electron of trivalent Ce at the Fermi level, which can make an insulator a metal. A partly filled 4f shell has several states in r²SCAN, and a calculation can end in one that is up to 0.1 eV per atom above the lowest."], "caution": "The crystal's structure or ground state is in some doubt; see the notes after the results.", "values": {"mean_charges_e": {"Ba": 1.32, "Ce": 1.69, "Th": 2.02, "As": -1.61}, "mean_basin_volumes_Å3": {"Ba": 28.4, "Ce": 21.3, "Th": 23.9, "As": 37.0}}, "structure": {"cell": {"a": 7.617, "b": 13.196, "c": 7.903, "beta": 108.75}, "sites": [["Ba", "2a", 0, 0, 0], ["Ba", "4g", 0, 0.333, 0], ["Ce", "2d", 0, 0.5, 0.5], ["Th", "4h", 0, 0.1666, 0.5], ["As", "4i", 0.2407, 0, 0.7117], ["As", "8j", 0.2354, 0.335, 0.7113]], "relaxed_in": "r²SCAN+rVV10", "starting_structure": "a calculated one from the Alexandria database"}, "ground_state": {"method": "r²SCAN+rVV10", "program": "our DFT code", "energy_above_hull_meV_per_atom": 10, "magnetic_order": "none"}, "notes_on_the_results": {"notes": ["The remaining notes are on the crystal's structure and ground state.", "At its size, the gap in r²SCAN+rVV10 is typically 20 to 40% too narrow, by our tests, and can be under half the real one.", "Its Ce comes out tetravalent, with no moment, which is doubtful in a compound without N, O, F or Cl: in our tests Ce was trivalent in all 30 such compounds that had a gap and a measured structure, though most of their formulas ask for that. So the real crystal, if it exists, may have moments on Ce, and then a narrower gap or none, whatever the method's usual error."]}, "run_times": {"this_property": ["Our DFT code, r²SCAN+rVV10 single point with Bader charges (12 atoms, 108 k-points): 41 s on 16 vCPUs (Intel Xeon)."]}}